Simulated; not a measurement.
{"material": "amorphous Al₀.₇Be₀.₃O₁.₁₆N₀.₁₃ on GaN", "family": "amorphous insulators on GaN and silicon carbide", "design": {"channel": "GaN", "host": "Al", "guest": "Be", "share": 0.3, "nitrogen": 0.1}, "what": "one periodic stack of amorphous Al₀.₇Be₀.₃O₁.₁₆N₀.₁₃ and GaN(0001), with two interfaces", "formula": "Al42Be18Ga120H18N128O78", "method": "Quenched from the melt with the learned potential PET-MAD, and partly relaxed in r²SCAN with the channel's inner planes held. The barriers use this stack's line-up, HSE06 edges for the channel, and dielectric-dependent PBE0 edges for the vibrating glass. The channel is two mirrored halves, whose backs are capped with hydrogen and face each other across a gap.", "check_against_measurements": {"summary": "Barriers for holes were compared with 18 photoemission values from three groups, mostly of simple oxides on GaN. A change of insulator within one group's values was 0.63 eV off, against 1.03 eV for predicting no change, but among the metal oxides alone it was hardly better than predicting no change. Barriers for electrons failed the same check (1.6 eV off, no better than no change), and oxynitrides, the interface's own dipole and the other properties are unchecked.", "properties": {"barrier for holes": {"bar": "missed, with an error in a change of 0.63 eV, where 0.5 was allowed and predicting no change gives 1.03", "least_change_taken_as_resolved": "0.65 eV"}}, "failed": {"barrier for electrons": "an error in a change of 1.63 eV, against a bar of 0.50 and 1.60 for predicting no change"}}, "known_limit": "Against 12 measured cases on GaN and SiC, ten of this method's conduction edges were within about 0.8 eV, as often high as low. MgO's was about 3 eV too low, and that of an oxide of Al and Ti 1.5 eV too high. So a change in the barrier for electrons between insulators was no better than predicting none.", "caveats": ["By our own rule, a cell is partly crystallised if its cations' strongest Bragg peak is over half a perfect crystal's. Glassy ones have 0.15 to 0.4 of it, and some lie between.", "The hybrid's gaps of these glasses can miss those of real films by about 2 eV either way. Silica's is 9.9 eV against a measured 8.9 (Afanas'ev and Stesmans, 2000), and MgO's barriers on GaN are 2.3 eV for holes and 0.1 for electrons, against a measured 1.2 and 2.8 (Supardan and colleagues, 2019)."], "against_photoemission": "This very pair wasn't compared. In the check's Al₂O₃ on GaN, the insulator's conduction edge over the channel's valence edge is 0.13 eV above the median of 3 series of measurements (whose values span 0.8 eV), and the barrier for holes is within 0.1 eV of the median of 2 series of measurements (whose values span 0.8 eV). Nitrogen moves the valence edge, and this design may miss by another amount.", "quench_ps": 13.8, "partly_crystallised": false, "strongest_bragg_peak_of_the_cations": 0.182, "barriers_ev": {"electrons": 3.003, "holes": 0.298}, "r2scan_gap_at_one_k_point_ev": 0.446, "largest_force_left_ev_angstrom": 0.093, "structure_from_learned_potential": {"lattice_angstrom": [[9.567, 5.524, 0.0], [-9.567, 5.524, 0.0], [0.0, 0.0, 45.209]], "sites_fractional": [["Ga", 0.9978, 0.4928, 0.6197], ["Ga", 0.1597, 0.8273, 0.6196], ["Ga", 0.0039, 0.9991, 0.619], ["Ga", 0.1744, 0.3319, 0.6199], ["Ga", 0.3286, 0.6661, 0.6177], ["Ga", 0.3365, 0.163, 0.6189], ["Ga", 0.5019, 0.5036, 0.6203], ["Ga", 0.6623, 0.8334, 0.6197], ["Ga", 0.4976, 0.9965, 0.6194], ["Ga", 0.6631, 0.3272, 0.62], ["Ga", 0.8295, 0.6667, 0.6201], ["Ga", 0.8355, 0.1653, 0.6216], ["N", 0.1599, 0.6611, 0.6053], ["N", 0.3292, 0.993, 0.6057], ["N", 0.1693, 0.1644, 0.6055], ["N", 0.3341, 0.5015, 0.606], ["N", 0.4961, 0.8312, 0.6048], ["N", 0.4996, 0.335, 0.6064], ["N", 0.6654, 0.6677, 0.6055], ["N", 0.8354, 0.9993, 0.6073], ["N", 0.6686, 0.1618, 0.6061], ["N", 0.8312, 0.4976, 0.6079], ["N", 0.9959, 0.8304, 0.6054], ["N", 0.0033, 0.3286, 0.607], ["Ga", 0.1657, 0.6662, 0.5624], ["Ga", 0.3328, 0.9989, 0.5627], ["Ga", 0.167, 0.1664, 0.5625], ["Ga", 0.3337, 0.5001, 0.5628], ["Ga", 0.4998, 0.8334, 0.5623], ["Ga", 0.5, 0.334, 0.563], ["Ga", 0.6663, 0.6668, 0.5628], ["Ga", 0.8337, 0.0002, 0.5634], ["Ga", 0.6672, 0.1658, 0.563], ["Ga", 0.8331, 0.4999, 0.5635], ["Ga", 0.9995, 0.8329, 0.5626], ["Ga", 0.0004, 0.3322, 0.5632], ["N", 0.0, 0.5, 0.549], ["N", 0.1667, 0.8333, 0.549], ["N", 0.0, 0.0, 0.549], ["N", 0.1667, 0.3333, 0.549], ["N", 0.3333, 0.6667, 0.549], ["N", 0.3333, 0.1667, 0.549], ["N", 0.5, 0.5, 0.549], ["N", 0.6667, 0.8333, 0.549], ["N", 0.5, 0.0, 0.549], ["N", 0.6667, 0.3333, 0.549], ["N", 0.8333, 0.6667, 0.549], ["N", 0.8333, 0.1667, 0.549], ["Ga", 0.0, 0.5, 0.5057], ["Ga", 0.1667, 0.8333, 0.5057], ["Ga", 0.0, 0.0, 0.5057], ["Ga", 0.1667, 0.3333, 0.5057], ["Ga", 0.3333, 0.6667, 0.5057], ["Ga", 0.3333, 0.1667, 0.5057], ["Ga", 0.5, 0.5, 0.5057], ["Ga", 0.6667, 0.8333, 0.5057], ["Ga", 0.5, 0.0, 0.5057], ["Ga", 0.6667, 0.3333, 0.5057], ["Ga", 0.8333, 0.6667, 0.5057], ["Ga", 0.8333, 0.1667, 0.5057], ["N", 0.1667, 0.6667, 0.4916], ["N", 0.3333, 1.0, 0.4916], ["N", 0.1667, 0.1667, 0.4916], ["N", 0.3333, 0.5, 0.4916], ["N", 0.5, 0.8333, 0.4916], ["N", 0.5, 0.3333, 0.4916], ["N", 0.6667, 0.6667, 0.4916], ["N", 0.8333, 1.0, 0.4916], ["N", 0.6667, 0.1667, 0.4916], ["N", 0.8333, 0.5, 0.4916], ["N", 0.0, 0.8333, 0.4916], ["N", 1.0, 0.3333, 0.4916], ["Ga", 0.1667, 0.6667, 0.4483], ["Ga", 0.3333, 1.0, 0.4483], ["Ga", 0.1667, 0.1667, 0.4483], ["Ga", 0.3333, 0.5, 0.4483], ["Ga", 0.5, 0.8333, 0.4483], ["Ga", 0.5, 0.3333, 0.4483], ["Ga", 0.6667, 0.6667, 0.4483], ["Ga", 0.8333, 1.0, 0.4483], ["Ga", 0.6667, 0.1667, 0.4483], ["Ga", 0.8333, 0.5, 0.4483], ["Ga", 0.0, 0.8333, 0.4483], ["Ga", 1.0, 0.3333, 0.4483], ["N", 0.0, 0.5, 0.4341], ["N", 0.1667, 0.8333, 0.4341], ["N", 0.0, 0.0, 0.4341], ["N", 0.1667, 0.3333, 0.4341], ["N", 0.3333, 0.6667, 0.4341], ["N", 0.3333, 0.1667, 0.4341], ["N", 0.5, 0.5, 0.4341], ["N", 0.6667, 0.8333, 0.4341], ["N", 0.5, 0.0, 0.4341], ["N", 0.6667, 0.3333, 0.4341], ["N", 0.8333, 0.6667, 0.4341], ["N", 0.8333, 0.1667, 0.4341], ["Ga", 0.0, 0.5, 0.3908], ["Ga", 0.1667, 0.8333, 0.3908], ["Ga", 0.0, 0.0, 0.3908], ["Ga", 0.1667, 0.3333, 0.3908], ["Ga", 0.3333, 0.6667, 0.3908], ["Ga", 0.3333, 0.1667, 0.3908], ["Ga", 0.5, 0.5, 0.3908], ["Ga", 0.6667, 0.8333, 0.3908], ["Ga", 0.5, 0.0, 0.3908], ["Ga", 0.6667, 0.3333, 0.3908], ["Ga", 0.8333, 0.6667, 0.3908], ["Ga", 0.8333, 0.1667, 0.3908], ["N", 0.1667, 0.6667, 0.3767], ["N", 0.3333, 1.0, 0.3767], ["N", 0.1667, 0.1667, 0.3767], ["N", 0.3333, 0.5, 0.3767], ["N", 0.5, 0.8333, 0.3767], ["N", 0.5, 0.3333, 0.3767], ["N", 0.6667, 0.6667, 0.3767], ["N", 0.8333, 1.0, 0.3767], ["N", 0.6667, 0.1667, 0.3767], ["N", 0.8333, 0.5, 0.3767], ["N", 0.0, 0.8333, 0.3767], ["N", 1.0, 0.3333, 0.3767], ["H", 0.3333, 1.0, 0.3541], ["H", 0.1667, 0.1667, 0.3541], ["H", 0.3333, 0.5, 0.3541], ["H", 0.5, 0.8333, 0.3541], ["H", 0.6667, 0.6667, 0.3541], ["H", 0.6667, 0.1667, 0.3541], ["H", 0.8333, 0.5, 0.3541], ["H", 0.0, 0.8333, 0.3541], ["H", 1.0, 0.3333, 0.3541], ["Ga", 0.9979, 0.4995, 0.9991], ["Ga", 0.1714, 0.8377, 0.0006], ["Ga", 0.0041, 0.9997, 0.9979], ["Ga", 0.1647, 0.3345, 0.0019], ["Ga", 0.3315, 0.6691, 0.0045], ["Ga", 0.3341, 0.1643, 0.9986], ["Ga", 0.4977, 0.5005, 0.0016], ["Ga", 0.6702, 0.8393, 0.9992], ["Ga", 0.5109, 0.0077, 0.9968], ["Ga", 0.6626, 0.3335, 0.0015], ["Ga", 0.8304, 0.6693, 0.0015], ["Ga", 0.8386, 0.1718, 0.0013], ["N", 0.1611, 0.6672, 0.0149], ["N", 0.3414, 0.0028, 0.0136], ["N", 0.1675, 0.1657, 0.0126], ["N", 0.3334, 0.5005, 0.0155], ["N", 0.5039, 0.8384, 0.0134], ["N", 0.4939, 0.3325, 0.015], ["N", 0.6633, 0.6697, 0.0145], ["N", 0.8392, 0.0024, 0.0138], ["N", 0.6717, 0.1722, 0.0146], ["N", 0.8316, 0.5024, 0.0134], ["N", 0.0012, 0.8338, 0.0137], ["N", 0.0012, 0.3376, 0.0154], ["Ga", 0.1647, 0.6664, 0.0579], ["Ga", 0.3356, 0.0009, 0.0569], ["Ga", 0.1668, 0.1658, 0.0569], ["Ga", 0.3336, 0.4996, 0.0584], ["Ga", 0.5019, 0.8357, 0.0572], ["Ga", 0.4985, 0.3326, 0.0578], ["Ga", 0.666, 0.6675, 0.0578], ["Ga", 0.8348, 0.0002, 0.0572], ["Ga", 0.6669, 0.1668, 0.0575], ["Ga", 0.8335, 0.5002, 0.0573], ["Ga", 0.0005, 0.8338, 0.0574], ["Ga", 0.9999, 0.3341, 0.058], ["N", 0.0, 0.5, 0.0716], ["N", 0.1667, 0.8333, 0.0716], ["N", 0.0, 0.0, 0.0716], ["N", 0.1667, 0.3333, 0.0716], ["N", 0.3333, 0.6667, 0.0716], ["N", 0.3333, 0.1667, 0.0716], ["N", 0.5, 0.5, 0.0716], ["N", 0.6667, 0.8333, 0.0716], ["N", 0.5, 0.0, 0.0716], ["N", 0.6667, 0.3333, 0.0716], ["N", 0.8333, 0.6667, 0.0716], ["N", 0.8333, 0.1667, 0.0716], ["Ga", 0.0, 0.5, 0.1149], ["Ga", 0.1667, 0.8333, 0.1149], ["Ga", 0.0, 0.0, 0.1149], ["Ga", 0.1667, 0.3333, 0.1149], ["Ga", 0.3333, 0.6667, 0.1149], ["Ga", 0.3333, 0.1667, 0.1149], ["Ga", 0.5, 0.5, 0.1149], ["Ga", 0.6667, 0.8333, 0.1149], ["Ga", 0.5, 0.0, 0.1149], ["Ga", 0.6667, 0.3333, 0.1149], ["Ga", 0.8333, 0.6667, 0.1149], ["Ga", 0.8333, 0.1667, 0.1149], ["N", 0.1667, 0.6667, 0.1291], ["N", 0.3333, 1.0, 0.1291], ["N", 0.1667, 0.1667, 0.1291], ["N", 0.3333, 0.5, 0.1291], ["N", 0.5, 0.8333, 0.1291], ["N", 0.5, 0.3333, 0.1291], ["N", 0.6667, 0.6667, 0.1291], ["N", 0.8333, 1.0, 0.1291], ["N", 0.6667, 0.1667, 0.1291], ["N", 0.8333, 0.5, 0.1291], ["N", 0.0, 0.8333, 0.1291], ["N", 1.0, 0.3333, 0.1291], ["Ga", 0.1667, 0.6667, 0.1723], ["Ga", 0.3333, 1.0, 0.1723], ["Ga", 0.1667, 0.1667, 0.1723], ["Ga", 0.3333, 0.5, 0.1723], ["Ga", 0.5, 0.8333, 0.1723], ["Ga", 0.5, 0.3333, 0.1723], ["Ga", 0.6667, 0.6667, 0.1723], ["Ga", 0.8333, 1.0, 0.1723], ["Ga", 0.6667, 0.1667, 0.1723], ["Ga", 0.8333, 0.5, 0.1723], ["Ga", 0.0, 0.8333, 0.1723], ["Ga", 1.0, 0.3333, 0.1723], ["N", 0.0, 0.5, 0.1865], ["N", 0.1667, 0.8333, 0.1865], ["N", 0.0, 0.0, 0.1865], ["N", 0.1667, 0.3333, 0.1865], ["N", 0.3333, 0.6667, 0.1865], ["N", 0.3333, 0.1667, 0.1865], ["N", 0.5, 0.5, 0.1865], ["N", 0.6667, 0.8333, 0.1865], ["N", 0.5, 0.0, 0.1865], ["N", 0.6667, 0.3333, 0.1865], ["N", 0.8333, 0.6667, 0.1865], ["N", 0.8333, 0.1667, 0.1865], ["Ga", 0.0, 0.5, 0.2298], ["Ga", 0.1667, 0.8333, 0.2298], ["Ga", 0.0, 0.0, 0.2298], ["Ga", 0.1667, 0.3333, 0.2298], ["Ga", 0.3333, 0.6667, 0.2298], ["Ga", 0.3333, 0.1667, 0.2298], ["Ga", 0.5, 0.5, 0.2298], ["Ga", 0.6667, 0.8333, 0.2298], ["Ga", 0.5, 0.0, 0.2298], ["Ga", 0.6667, 0.3333, 0.2298], ["Ga", 0.8333, 0.6667, 0.2298], ["Ga", 0.8333, 0.1667, 0.2298], ["N", 0.1667, 0.6667, 0.2439], ["N", 0.3333, 1.0, 0.2439], ["N", 0.1667, 0.1667, 0.2439], ["N", 0.3333, 0.5, 0.2439], ["N", 0.5, 0.8333, 0.2439], ["N", 0.5, 0.3333, 0.2439], ["N", 0.6667, 0.6667, 0.2439], ["N", 0.8333, 1.0, 0.2439], ["N", 0.6667, 0.1667, 0.2439], ["N", 0.8333, 0.5, 0.2439], ["N", 0.0, 0.8333, 0.2439], ["N", 1.0, 0.3333, 0.2439], ["H", 0.3333, 1.0, 0.2665], ["H", 0.1667, 0.1667, 0.2665], ["H", 0.3333, 0.5, 0.2665], ["H", 0.5, 0.8333, 0.2665], ["H", 0.6667, 0.6667, 0.2665], ["H", 0.6667, 0.1667, 0.2665], ["H", 0.8333, 0.5, 0.2665], ["H", 0.0, 0.8333, 0.2665], ["H", 1.0, 0.3333, 0.2665], ["Be", 0.965, 0.9826, 0.7745], ["O", 0.3644, 0.7935, 0.813], ["O", 0.5295, 0.6567, 0.8968], ["O", 0.3304, 0.4804, 0.7068], ["N", 0.1268, 0.7821, 0.7704], ["Al", 0.2614, 0.176, 0.8748], ["Be", 0.7308, 0.6198, 0.8258], ["O", 0.6486, 0.0328, 0.8041], ["N", 0.3902, 0.5512, 0.8358], ["O", 0.5834, 0.0924, 0.7585], ["O", 0.4034, 0.5577, 0.7674], ["Al", 0.5053, 0.178, 0.7404], ["N", 0.6757, 0.614, 0.8601], ["Al", 0.3354, 0.1503, 0.8197], ["O", 0.8655, 0.174, 0.9605], ["O", 0.2346, 0.3238, 0.6587], ["Al", 0.1252, 0.7587, 0.8847], ["N", 0.6379, 0.8425, 0.6609], ["O", 0.6484, 0.889, 0.8606], ["Al", 0.2504, 0.7181, 0.7784], ["O", 0.8014, 0.2084, 0.8546], ["O", 0.1557, 0.5332, 0.7784], ["N", 0.1249, 0.3298, 0.8102], ["Al", 0.5535, 0.2184, 0.879], ["Al", 0.9689, 0.0623, 0.8992], ["O", 0.4026, 0.8439, 0.7601], ["Be", 0.3614, 0.4555, 0.6753], ["O", 0.0179, 0.4788, 0.6611], ["O", 0.1664, 0.3602, 0.9615], ["O", 0.6948, 0.3652, 0.8623], ["O", 0.6259, 0.3551, 0.7508], ["O", 0.7154, 0.8805, 0.958], ["Be", 0.1943, 0.3432, 0.7173], ["Al", 0.469, 0.7544, 0.8395], ["O", 0.6231, 0.6466, 0.7174], ["Al", 0.594, 0.3691, 0.7896], ["Be", 0.3998, 0.6834, 0.901], ["Al", 0.0393, 0.1465, 0.8262], ["Be", 0.4885, 0.2259, 0.9434], ["O", 0.9708, 0.1199, 0.8629], ["Be", 0.2309, 0.4332, 0.7796], ["Al", 0.1449, 0.6512, 0.6748], ["Al", 0.7185, 0.9229, 0.7964], ["O", 0.33, 0.3567, 0.8826], ["O", 0.8472, 0.8606, 0.9046], ["O", 0.3378, 0.1376, 0.6598], ["O", 0.3114, 0.6879, 0.6588], ["O", 0.0996, 0.7739, 0.6587], ["Al", 0.4523, 0.618, 0.7296], ["Al", 0.4737, 0.9707, 0.7907], ["O", 0.8772, 0.8148, 0.7654], ["Be", 0.2776, 0.8693, 0.825], ["O", 0.2817, 0.5286, 0.913], ["Be", 0.7129, 0.1834, 0.7866], ["Al", 0.713, 0.0352, 0.9421], ["Al", 0.5558, 0.9225, 0.7381], ["O", 0.625, 0.2724, 0.6579], ["O", 0.8266, 0.8796, 0.6992], ["O", 0.0456, 0.0052, 0.6604], ["Al", 0.767, 0.7953, 0.7358], ["Be", 0.4721, 0.1257, 0.671], ["O", 0.1409, 0.0631, 0.9032], ["O", 0.5104, 0.5416, 0.6613], ["O", 0.4696, 0.7787, 0.7114], ["O", 0.1433, 0.6418, 0.712], ["Al", 0.9346, 0.5142, 0.9226], ["O", 0.7864, 0.0598, 0.906], ["Be", 0.7905, 0.0177, 0.739], ["Al", 0.6657, 0.6997, 0.6784], ["O", 0.1851, 0.3165, 0.7539], ["Al", 0.6473, 0.5004, 0.9455], ["Al", 0.9274, 0.3368, 0.6873], ["Al", 0.9556, 0.2775, 0.8771], ["Al", 0.9371, 0.7061, 0.779], ["Al", 0.9779, 0.8322, 0.6779], ["O", 0.9011, 0.0117, 0.8042], ["O", 0.7704, 0.5184, 0.9179], ["O", 0.8829, 0.6681, 0.8161], ["Al", 0.8394, 0.8359, 0.9436], ["O", 0.3758, 0.7591, 0.8717], ["O", 0.2609, 0.9164, 0.9044], ["O", 0.9358, 0.458, 0.8262], ["O", 0.9406, 0.6154, 0.8761], ["O", 0.3347, 0.1384, 0.957], ["O", 0.7115, 0.0447, 0.7133], ["Al", 0.6932, 0.7776, 0.8798], ["O", 0.0343, 0.3213, 0.7135], ["O", 0.8843, 0.2766, 0.7741], ["O", 0.8578, 0.17, 0.664], ["O", 0.4175, 0.8097, 0.9233], ["N", 0.1539, 0.7849, 0.8461], ["O", 0.1992, 0.8523, 0.9598], ["O", 0.0117, 0.808, 0.7129], ["Al", 0.9985, 0.2533, 0.7501], ["Al", 0.3248, 0.5068, 0.9485], ["Al", 0.9931, 0.6308, 0.8379], ["O", 0.301, 0.6422, 0.9648], ["O", 0.9747, 0.4655, 0.9587], ["O", 0.7849, 0.6693, 0.9605], ["Al", 0.0116, 0.4003, 0.8003], ["O", 0.4867, 0.5055, 0.9582], ["O", 0.8881, 0.5739, 0.75], ["Al", 0.4702, 0.8263, 0.6741], ["O", 0.6815, 0.2868, 0.8059], ["Be", 0.2062, 0.3916, 0.8932], ["O", 0.9197, 0.3619, 0.9085], ["O", 0.3288, 0.0936, 0.7472], ["Al", 0.2013, 0.1575, 0.6745], ["O", 0.506, 0.2644, 0.9117], ["O", 0.1253, 0.0411, 0.7768], ["O", 0.1052, 0.66, 0.9177], ["O", 0.5968, 0.761, 0.8112], ["O", 0.8025, 0.3677, 0.7064], ["O", 0.4145, 0.2907, 0.7952], ["Be", 0.7026, 0.0536, 0.8723], ["O", 0.4064, 0.1753, 0.8571], ["O", 0.8152, 0.7016, 0.6604], ["N", 0.6812, 0.8806, 0.7559], ["Al", 0.4956, 0.5819, 0.8013], ["Be", 0.7717, 0.319, 0.8375], ["Al", 0.416, 0.9088, 0.8933], ["O", 0.0138, 0.9589, 0.956], ["Al", 0.1959, 0.9951, 0.9353], ["O", 0.4732, 0.9812, 0.6607], ["Al", 0.2187, 0.1655, 0.7494], ["O", 0.2005, 0.1977, 0.711], ["O", 0.1838, 0.1305, 0.8382], ["O", 0.5716, 0.0426, 0.9583], ["O", 0.0606, 0.2498, 0.9106], ["O", 0.6326, 0.5407, 0.7995], ["Al", 0.7742, 0.9965, 0.6823], ["Al", 0.7583, 0.5279, 0.879], ["Be", 0.2224, 0.9648, 0.7751], ["Al", 0.4728, 0.5198, 0.8684], ["Be", 0.2182, 0.4342, 0.8377], ["Al", 0.2554, 0.7447, 0.9413], ["O", 0.5252, 0.1692, 0.7032], ["O", 0.561, 0.0626, 0.8822], ["O", 0.6174, 0.3444, 0.9626], ["O", 0.9416, 0.0769, 0.7471], ["Al", 0.058, 0.7052, 0.7329], ["N", 0.3371, 0.0036, 0.8036], ["Be", 0.6622, 0.2834, 0.6902], ["Al", 0.0012, 0.3198, 0.9404], ["Be", 0.7782, 0.434, 0.7367], ["O", 0.1276, 0.409, 0.8656]]}, "structure_after_r2scan": {"lattice_angstrom": [[9.567, 5.524, 0.0], [-9.567, 5.524, 0.0], [0.0, 0.0, 45.209]], "sites_fractional": [["Ga", 0.9991, 0.4946, 0.6204], ["Ga", 0.1604, 0.8286, 0.6202], ["Ga", 0.0047, 0.0002, 0.6193], ["Ga", 0.1753, 0.3335, 0.6202], ["Ga", 0.3295, 0.6679, 0.6183], ["Ga", 0.3374, 0.1644, 0.6193], ["Ga", 0.5029, 0.505, 0.6208], ["Ga", 0.6631, 0.8349, 0.6203], ["Ga", 0.4983, 0.9978, 0.6201], ["Ga", 0.6642, 0.3286, 0.6205], ["Ga", 0.8312, 0.6686, 0.6208], ["Ga", 0.8366, 0.1667, 0.6222], ["N", 0.1609, 0.6623, 0.6054], ["N", 0.3301, 0.9944, 0.6059], ["N", 0.1702, 0.1658, 0.6056], ["N", 0.3353, 0.5033, 0.6062], ["N", 0.497, 0.8328, 0.6051], ["N", 0.5007, 0.3363, 0.6065], ["N", 0.6667, 0.6692, 0.6058], ["N", 0.8363, 0.001, 0.6074], ["N", 0.6694, 0.163, 0.6064], ["N", 0.8324, 0.4991, 0.6081], ["N", 0.9971, 0.8319, 0.6054], ["N", 0.004, 0.3301, 0.6072], ["Ga", 0.1658, 0.6663, 0.5628], ["Ga", 0.3328, 0.9988, 0.563], ["Ga", 0.1672, 0.1666, 0.5628], ["Ga", 0.3339, 0.5005, 0.5631], ["Ga", 0.4998, 0.8337, 0.5626], ["Ga", 0.5001, 0.3342, 0.5633], ["Ga", 0.6666, 0.6671, 0.5631], ["Ga", 0.8337, 0.0004, 0.5637], ["Ga", 0.6672, 0.1657, 0.5634], ["Ga", 0.8332, 0.5002, 0.5639], ["Ga", 0.9995, 0.833, 0.5628], ["Ga", 0.0004, 0.3324, 0.5636], ["N", 0.0, 0.5, 0.549], ["N", 0.1667, 0.8333, 0.549], ["N", 0.0, 0.0, 0.549], ["N", 0.1667, 0.3333, 0.549], ["N", 0.3333, 0.6667, 0.549], ["N", 0.3333, 0.1667, 0.549], ["N", 0.5, 0.5, 0.549], ["N", 0.6667, 0.8333, 0.549], ["N", 0.5, 0.0, 0.549], ["N", 0.6667, 0.3333, 0.549], ["N", 0.8333, 0.6667, 0.549], ["N", 0.8333, 0.1667, 0.549], ["Ga", 0.0, 0.5, 0.5057], ["Ga", 0.1667, 0.8333, 0.5057], ["Ga", 0.0, 0.0, 0.5057], ["Ga", 0.1667, 0.3333, 0.5057], ["Ga", 0.3333, 0.6667, 0.5057], ["Ga", 0.3333, 0.1667, 0.5057], ["Ga", 0.5, 0.5, 0.5057], ["Ga", 0.6667, 0.8333, 0.5057], ["Ga", 0.5, 0.0, 0.5057], ["Ga", 0.6667, 0.3333, 0.5057], ["Ga", 0.8333, 0.6667, 0.5057], ["Ga", 0.8333, 0.1667, 0.5057], ["N", 0.1667, 0.6667, 0.4916], ["N", 0.3333, 1.0, 0.4916], ["N", 0.1667, 0.1667, 0.4916], ["N", 0.3333, 0.5, 0.4916], ["N", 0.5, 0.8333, 0.4916], ["N", 0.5, 0.3333, 0.4916], ["N", 0.6667, 0.6667, 0.4916], ["N", 0.8333, 1.0, 0.4916], ["N", 0.6667, 0.1667, 0.4916], ["N", 0.8333, 0.5, 0.4916], ["N", 0.0, 0.8333, 0.4916], ["N", 1.0, 0.3333, 0.4916], ["Ga", 0.1667, 0.6667, 0.4483], ["Ga", 0.3333, 1.0, 0.4483], ["Ga", 0.1667, 0.1667, 0.4483], ["Ga", 0.3333, 0.5, 0.4483], ["Ga", 0.5, 0.8333, 0.4483], ["Ga", 0.5, 0.3333, 0.4483], ["Ga", 0.6667, 0.6667, 0.4483], ["Ga", 0.8333, 1.0, 0.4483], ["Ga", 0.6667, 0.1667, 0.4483], ["Ga", 0.8333, 0.5, 0.4483], ["Ga", 0.0, 0.8333, 0.4483], ["Ga", 1.0, 0.3333, 0.4483], ["N", 0.0, 0.5, 0.4341], ["N", 0.1667, 0.8333, 0.4341], ["N", 0.0, 0.0, 0.4341], ["N", 0.1667, 0.3333, 0.4341], ["N", 0.3333, 0.6667, 0.4341], ["N", 0.3333, 0.1667, 0.4341], ["N", 0.5, 0.5, 0.4341], ["N", 0.6667, 0.8333, 0.4341], ["N", 0.5, 0.0, 0.4341], ["N", 0.6667, 0.3333, 0.4341], ["N", 0.8333, 0.6667, 0.4341], ["N", 0.8333, 0.1667, 0.4341], ["Ga", 0.0, 0.5, 0.3908], ["Ga", 0.1667, 0.8333, 0.3908], ["Ga", 0.0, 0.0, 0.3908], ["Ga", 0.1667, 0.3333, 0.3908], ["Ga", 0.3333, 0.6667, 0.3908], ["Ga", 0.3333, 0.1667, 0.3908], ["Ga", 0.5, 0.5, 0.3908], ["Ga", 0.6667, 0.8333, 0.3908], ["Ga", 0.5, 0.0, 0.3908], ["Ga", 0.6667, 0.3333, 0.3908], ["Ga", 0.8333, 0.6667, 0.3908], ["Ga", 0.8333, 0.1667, 0.3908], ["N", 0.1667, 0.6667, 0.3767], ["N", 0.3333, 1.0, 0.3767], ["N", 0.1667, 0.1667, 0.3767], ["N", 0.3333, 0.5, 0.3767], ["N", 0.5, 0.8333, 0.3767], ["N", 0.5, 0.3333, 0.3767], ["N", 0.6667, 0.6667, 0.3767], ["N", 0.8333, 1.0, 0.3767], ["N", 0.6667, 0.1667, 0.3767], ["N", 0.8333, 0.5, 0.3767], ["N", 0.0, 0.8333, 0.3767], ["N", 1.0, 0.3333, 0.3767], ["H", 0.3333, 1.0, 0.3541], ["H", 0.1667, 0.1667, 0.3541], ["H", 0.3333, 0.5, 0.3541], ["H", 0.5, 0.8333, 0.3541], ["H", 0.6667, 0.6667, 0.3541], ["H", 0.6667, 0.1667, 0.3541], ["H", 0.8333, 0.5, 0.3541], ["H", 0.0, 0.8333, 0.3541], ["H", 1.0, 0.3333, 0.3541], ["Ga", 0.9978, 0.4982, 0.999], ["Ga", 0.1702, 0.8356, 0.0009], ["Ga", 0.0023, 0.9967, 0.9978], ["Ga", 0.1644, 0.3331, 0.0018], ["Ga", 0.3312, 0.6673, 0.0045], ["Ga", 0.3344, 0.1632, 0.9987], ["Ga", 0.4979, 0.4989, 0.0008], ["Ga", 0.6697, 0.8375, 0.9993], ["Ga", 0.5108, 0.0065, 0.9972], ["Ga", 0.6633, 0.3326, 0.0022], ["Ga", 0.8275, 0.6654, 0.0003], ["Ga", 0.8383, 0.1707, 0.0013], ["N", 0.1612, 0.6658, 0.0151], ["N", 0.3409, 0.0017, 0.0139], ["N", 0.1667, 0.1636, 0.0125], ["N", 0.3336, 0.499, 0.0155], ["N", 0.5035, 0.8368, 0.0136], ["N", 0.4934, 0.3315, 0.0153], ["N", 0.6627, 0.6682, 0.0145], ["N", 0.8388, 0.0012, 0.014], ["N", 0.6719, 0.171, 0.015], ["N", 0.8322, 0.5017, 0.0137], ["N", 0.999, 0.8306, 0.0137], ["N", 0.0013, 0.3366, 0.0155], ["Ga", 0.1645, 0.6662, 0.0578], ["Ga", 0.3355, 0.0008, 0.0569], ["Ga", 0.1667, 0.1655, 0.0566], ["Ga", 0.3338, 0.4993, 0.0581], ["Ga", 0.5018, 0.8354, 0.0571], ["Ga", 0.4982, 0.3327, 0.0578], ["Ga", 0.6659, 0.6671, 0.0575], ["Ga", 0.8347, 0.0001, 0.0571], ["Ga", 0.667, 0.1668, 0.0576], ["Ga", 0.8337, 0.5006, 0.0571], ["Ga", 0.9997, 0.8331, 0.057], ["Ga", 0.9998, 0.334, 0.0579], ["N", 0.0, 0.5, 0.0716], ["N", 0.1667, 0.8333, 0.0716], ["N", 0.0, 0.0, 0.0716], ["N", 0.1667, 0.3333, 0.0716], ["N", 0.3333, 0.6667, 0.0716], ["N", 0.3333, 0.1667, 0.0716], ["N", 0.5, 0.5, 0.0716], ["N", 0.6667, 0.8333, 0.0716], ["N", 0.5, 0.0, 0.0716], ["N", 0.6667, 0.3333, 0.0716], ["N", 0.8333, 0.6667, 0.0716], ["N", 0.8333, 0.1667, 0.0716], ["Ga", 0.0, 0.5, 0.1149], ["Ga", 0.1667, 0.8333, 0.1149], ["Ga", 0.0, 0.0, 0.1149], ["Ga", 0.1667, 0.3333, 0.1149], ["Ga", 0.3333, 0.6667, 0.1149], ["Ga", 0.3333, 0.1667, 0.1149], ["Ga", 0.5, 0.5, 0.1149], ["Ga", 0.6667, 0.8333, 0.1149], ["Ga", 0.5, 0.0, 0.1149], ["Ga", 0.6667, 0.3333, 0.1149], ["Ga", 0.8333, 0.6667, 0.1149], ["Ga", 0.8333, 0.1667, 0.1149], ["N", 0.1667, 0.6667, 0.1291], ["N", 0.3333, 1.0, 0.1291], ["N", 0.1667, 0.1667, 0.1291], ["N", 0.3333, 0.5, 0.1291], ["N", 0.5, 0.8333, 0.1291], ["N", 0.5, 0.3333, 0.1291], ["N", 0.6667, 0.6667, 0.1291], ["N", 0.8333, 1.0, 0.1291], ["N", 0.6667, 0.1667, 0.1291], ["N", 0.8333, 0.5, 0.1291], ["N", 0.0, 0.8333, 0.1291], ["N", 1.0, 0.3333, 0.1291], ["Ga", 0.1667, 0.6667, 0.1723], ["Ga", 0.3333, 1.0, 0.1723], ["Ga", 0.1667, 0.1667, 0.1723], ["Ga", 0.3333, 0.5, 0.1723], ["Ga", 0.5, 0.8333, 0.1723], ["Ga", 0.5, 0.3333, 0.1723], ["Ga", 0.6667, 0.6667, 0.1723], ["Ga", 0.8333, 1.0, 0.1723], ["Ga", 0.6667, 0.1667, 0.1723], ["Ga", 0.8333, 0.5, 0.1723], ["Ga", 0.0, 0.8333, 0.1723], ["Ga", 1.0, 0.3333, 0.1723], ["N", 0.0, 0.5, 0.1865], ["N", 0.1667, 0.8333, 0.1865], ["N", 0.0, 0.0, 0.1865], ["N", 0.1667, 0.3333, 0.1865], ["N", 0.3333, 0.6667, 0.1865], ["N", 0.3333, 0.1667, 0.1865], ["N", 0.5, 0.5, 0.1865], ["N", 0.6667, 0.8333, 0.1865], ["N", 0.5, 0.0, 0.1865], ["N", 0.6667, 0.3333, 0.1865], ["N", 0.8333, 0.6667, 0.1865], ["N", 0.8333, 0.1667, 0.1865], ["Ga", 0.0, 0.5, 0.2298], ["Ga", 0.1667, 0.8333, 0.2298], ["Ga", 0.0, 0.0, 0.2298], ["Ga", 0.1667, 0.3333, 0.2298], ["Ga", 0.3333, 0.6667, 0.2298], ["Ga", 0.3333, 0.1667, 0.2298], ["Ga", 0.5, 0.5, 0.2298], ["Ga", 0.6667, 0.8333, 0.2298], ["Ga", 0.5, 0.0, 0.2298], ["Ga", 0.6667, 0.3333, 0.2298], ["Ga", 0.8333, 0.6667, 0.2298], ["Ga", 0.8333, 0.1667, 0.2298], ["N", 0.1667, 0.6667, 0.2439], ["N", 0.3333, 1.0, 0.2439], ["N", 0.1667, 0.1667, 0.2439], ["N", 0.3333, 0.5, 0.2439], ["N", 0.5, 0.8333, 0.2439], ["N", 0.5, 0.3333, 0.2439], ["N", 0.6667, 0.6667, 0.2439], ["N", 0.8333, 1.0, 0.2439], ["N", 0.6667, 0.1667, 0.2439], ["N", 0.8333, 0.5, 0.2439], ["N", 0.0, 0.8333, 0.2439], ["N", 1.0, 0.3333, 0.2439], ["H", 0.3333, 1.0, 0.2665], ["H", 0.1667, 0.1667, 0.2665], ["H", 0.3333, 0.5, 0.2665], ["H", 0.5, 0.8333, 0.2665], ["H", 0.6667, 0.6667, 0.2665], ["H", 0.6667, 0.1667, 0.2665], ["H", 0.8333, 0.5, 0.2665], ["H", 0.0, 0.8333, 0.2665], ["H", 1.0, 0.3333, 0.2665], ["Be", 0.966, 0.9821, 0.7752], ["O", 0.369, 0.7969, 0.8137], ["O", 0.5318, 0.6566, 0.8975], ["O", 0.3334, 0.4816, 0.7072], ["N", 0.1309, 0.7846, 0.7715], ["Al", 0.2572, 0.1756, 0.8756], ["Be", 0.7358, 0.6261, 0.826], ["O", 0.652, 0.0343, 0.8046], ["N", 0.392, 0.552, 0.8364], ["O", 0.5848, 0.0926, 0.7589], ["O", 0.407, 0.5575, 0.7681], ["Al", 0.5087, 0.1815, 0.7415], ["N", 0.6785, 0.6167, 0.8604], ["Al", 0.3443, 0.1532, 0.8224], ["O", 0.8659, 0.1728, 0.9609], ["O", 0.2373, 0.3263, 0.6587], ["Al", 0.13, 0.7595, 0.8849], ["N", 0.6398, 0.845, 0.6615], ["O", 0.6487, 0.8916, 0.8617], ["Al", 0.2532, 0.7194, 0.7797], ["O", 0.8016, 0.2078, 0.8559], ["O", 0.1594, 0.5345, 0.7794], ["N", 0.1267, 0.3282, 0.8105], ["Al", 0.5571, 0.2275, 0.8822], ["Al", 0.9683, 0.0615, 0.8997], ["O", 0.4045, 0.8437, 0.7608], ["Be", 0.3638, 0.4574, 0.6758], ["O", 0.0198, 0.4814, 0.6616], ["O", 0.165, 0.3584, 0.9616], ["O", 0.6959, 0.367, 0.8634], ["O", 0.6317, 0.3575, 0.7522], ["O", 0.7165, 0.8786, 0.9585], ["Be", 0.197, 0.3445, 0.7179], ["Al", 0.4703, 0.7554, 0.8402], ["O", 0.6242, 0.648, 0.7178], ["Al", 0.6012, 0.3733, 0.7912], ["Be", 0.4032, 0.685, 0.9015], ["Al", 0.0429, 0.145, 0.8265], ["Be", 0.489, 0.2272, 0.9446], ["O", 0.975, 0.1209, 0.8634], ["Be", 0.2336, 0.4329, 0.7803], ["Al", 0.1461, 0.6546, 0.6755], ["Al", 0.72, 0.9229, 0.7974], ["O", 0.3305, 0.3575, 0.8832], ["O", 0.848, 0.8595, 0.9049], ["O", 0.3398, 0.1406, 0.66], ["O", 0.313, 0.6918, 0.6592], ["O", 0.0999, 0.7756, 0.6589], ["Al", 0.4532, 0.6188, 0.7306], ["Al", 0.477, 0.9719, 0.7915], ["O", 0.8798, 0.8152, 0.7655], ["Be", 0.2802, 0.8711, 0.8257], ["O", 0.2821, 0.5304, 0.9132], ["Be", 0.7177, 0.1859, 0.7878], ["Al", 0.7137, 0.0328, 0.9425], ["Al", 0.5572, 0.9241, 0.7389], ["O", 0.6276, 0.2758, 0.6584], ["O", 0.8298, 0.8785, 0.6996], ["O", 0.046, 0.0074, 0.6604], ["Al", 0.7663, 0.7951, 0.7369], ["Be", 0.474, 0.1293, 0.6719], ["O", 0.1403, 0.0623, 0.9044], ["O", 0.5122, 0.544, 0.6615], ["O", 0.4717, 0.78, 0.712], ["O", 0.1461, 0.6437, 0.7125], ["Al", 0.938, 0.5151, 0.9222], ["O", 0.7892, 0.0583, 0.9069], ["Be", 0.7931, 0.0199, 0.7399], ["Al", 0.6671, 0.7013, 0.6791], ["O", 0.1884, 0.3169, 0.7541], ["Al", 0.6358, 0.481, 0.9422], ["Al", 0.9306, 0.3395, 0.6881], ["Al", 0.9588, 0.2781, 0.8772], ["Al", 0.9409, 0.7083, 0.7795], ["Al", 0.9777, 0.8367, 0.6793], ["O", 0.9024, 0.0091, 0.805], ["O", 0.777, 0.5203, 0.9179], ["O", 0.8876, 0.6709, 0.8166], ["Al", 0.8359, 0.8283, 0.9436], ["O", 0.3805, 0.7638, 0.8728], ["O", 0.2635, 0.9169, 0.9055], ["O", 0.9399, 0.4594, 0.8275], ["O", 0.945, 0.6185, 0.8766], ["O", 0.3357, 0.1352, 0.957], ["O", 0.7146, 0.0454, 0.7139], ["Al", 0.6948, 0.7788, 0.8802], ["O", 0.0374, 0.3236, 0.7141], ["O", 0.8876, 0.2805, 0.7746], ["O", 0.8608, 0.1721, 0.6644], ["O", 0.4213, 0.8108, 0.9245], ["N", 0.1582, 0.7869, 0.8467], ["O", 0.199, 0.8496, 0.9604], ["O", 0.0283, 0.8194, 0.7132], ["Al", 0.0018, 0.2565, 0.751], ["Al", 0.323, 0.5036, 0.9482], ["Al", 0.9983, 0.634, 0.8383], ["O", 0.2998, 0.6389, 0.9651], ["O", 0.9751, 0.4646, 0.9588], ["O", 0.7757, 0.6602, 0.9601], ["Al", 0.0152, 0.4021, 0.8014], ["O", 0.481, 0.4963, 0.9581], ["O", 0.8935, 0.5782, 0.75], ["Al", 0.4719, 0.8293, 0.675], ["O", 0.6873, 0.2891, 0.807], ["Be", 0.208, 0.3936, 0.8933], ["O", 0.9215, 0.3618, 0.9086], ["O", 0.3329, 0.1016, 0.7484], ["Al", 0.2022, 0.1591, 0.6745], ["O", 0.5225, 0.2973, 0.9145], ["O", 0.1256, 0.0408, 0.7773], ["O", 0.1088, 0.6602, 0.9179], ["O", 0.5998, 0.7616, 0.8123], ["O", 0.8054, 0.3702, 0.7069], ["O", 0.4257, 0.2988, 0.7998], ["Be", 0.7046, 0.0562, 0.8739], ["O", 0.4057, 0.172, 0.861], ["O", 0.8173, 0.704, 0.6609], ["N", 0.6833, 0.8823, 0.7565], ["Al", 0.4993, 0.5823, 0.8022], ["Be", 0.7735, 0.3195, 0.8388], ["Al", 0.4202, 0.9122, 0.8946], ["O", 0.0109, 0.9521, 0.9566], ["Al", 0.1941, 0.9909, 0.9357], ["O", 0.4749, 0.9841, 0.6613], ["Al", 0.2132, 0.161, 0.749], ["O", 0.1994, 0.1975, 0.7109], ["O", 0.1874, 0.1299, 0.8389], ["O", 0.5739, 0.0412, 0.9592], ["O", 0.062, 0.2498, 0.911], ["O", 0.64, 0.5468, 0.7994], ["Al", 0.7779, 0.9984, 0.6831], ["Al", 0.7631, 0.5325, 0.879], ["Be", 0.2253, 0.968, 0.7767], ["Al", 0.4749, 0.52, 0.8687], ["Be", 0.2205, 0.4331, 0.8382], ["Al", 0.2571, 0.7439, 0.9415], ["O", 0.5268, 0.1748, 0.7039], ["O", 0.5657, 0.0719, 0.8865], ["O", 0.6176, 0.3388, 0.9638], ["O", 0.9442, 0.0798, 0.7479], ["Al", 0.0649, 0.7109, 0.7337], ["N", 0.3426, 0.0074, 0.8048], ["Be", 0.6645, 0.288, 0.691], ["Al", 0.0003, 0.3186, 0.9403], ["Be", 0.7834, 0.4359, 0.7378], ["O", 0.1295, 0.4103, 0.866]]}, "definitions": "The barrier for holes is the channel's valence edge less the insulator's, and that for electrons is the insulator's conduction edge less the channel's. By our own rule, the glass's valence edge passes over one filled level for every 20 anions, which in oxides usually puts it 0.2 to 0.7 eV under the highest, and with nitrogen can put it further. Its conduction edge passes over up to as many empty levels that are spread over fewer than ten atoms.", "run_times": ["r²SCAN and HSE06 on the channel's crystal (4 atoms): 11 s on 16 vCPUs (Intel Xeon).", "melt, quench and vibrations of the glass with PET-MAD, 6 runs (137 atoms): 1,790 to 4,891 s each on 4 vCPUs (AMD EPYC, Intel Xeon).", "r²SCAN relaxation of the glass in the DFT code, 6 runs (137 atoms): 186 to 353 s each on 16 vCPUs (Intel Xeon).", "levels of the glass in the DFT code, once with HSE06 and twice with dielectric-dependent PBE0, 6 runs (137 atoms): 240 to 416 s each on 16 vCPUs (Intel Xeon).", "melt and quench of the insulator on the channel with PET-MAD, 10 runs (314 atoms): 966 to 2,227 s each on 16 vCPUs (AMD EPYC, Intel Xeon).", "r²SCAN relaxation of the stack in the DFT code, 10 runs (404 atoms): 318 to 654 s each on 16 vCPUs (Intel Xeon)."]}